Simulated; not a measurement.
{"subject": "A step of wet etching: the Ge–Si bond of GeH₂(OH)–SiH₃, attacked in water by H₂O₂ with HCl, as an oxidant, with 3 further water molecules", "context": "The cluster is a free molecule that stands for one site of SiGe, with no lattice to hold it. The etchant is met in the SC-2 clean. Clusters and etchants are crossed systematically, so this needn't be a workable etch, and one step's rate isn't a film's etch rate.", "cluster_smiles": "[OH][GeH2:1][SiH3:2]", "etchant_smiles": "[OH:3][OH:4].Cl", "numbered_atoms": "1 is the centre, 2 leaves it, and 3 or an atom like it attacks, and parts from 4. Protons on N, O, S and halogens are free to move, so the names are of the starting forms.", "total_charge": 0, "method": {"search": "A learned potential (OrbMol-v2), with a correction for the solvent that we fitted to DFT, searched at random for the complexes, intermediates and saddles, with protons passing directly or by way of the other molecules. It kept only paths on which the named etchant breaks the named bond, though a water may bind the centre too, and which leave the cluster's other bonds whole. So an attack by another of the molecules, on another bond or on a capping group may be faster. Most of that search ran on a quicker network that we taught to copy the potential, which then refined the lowest. A further search sought only a 1,2-shift, in which the oxidant's O binds one end of the bond, and the other end moves on to it as the oxidant splits. All structures are closed shells, so no path by way of radicals, or of the solid's own electrons and holes, was searched.", "structures_and_vibrations": "B3LYP-D4 in PySCF, in a C-PCM continuum of water with SMD's radii (but at least 2 Å for metals), then converged the lowest candidates, followed each saddle downhill to both its ends by relaxations in short steps, and gave the vibrations, by differences of its forces. Its basis is def2-SVP on H to F, and def2-TZVP on heavier atoms without the main groups' f functions, with diffuse functions on N, chalcogens and halogens. Every structure, vibration and energy here is from DFT or beyond. ", "energies": "Final energies are single points by PySCF, in the def2-TZVPD basis with density fitting, in SMD's continuum of water at 25 °C, with SMD18's radii for Br and I and at least 2 Å for each metal. Elements past Kr have def2's scalar-relativistic core potentials, and there is no other relativity, no spin–orbit coupling and no counterpoise correction. The second continuum is C-PCM, with 1.2 times the van der Waals radii (1.32 Å for H, and at least 2.4 Å for metals) and no surface tensions. The values in a vacuum are on the same structures. There most ions with two or more negative charges don't bind their last electrons, which only the basis holds in. CCSD(T) is a composite estimate of its basis limit in a vacuum, with ωB97M-V's solvation energy added: Hartree–Fock in quadruple zeta, MP2's correlation extrapolated from triple and quadruple zeta (both by PySCF), and Psi4's DLPNO-CCSD(T) less its local MP2 in triple zeta, with its normal cut-offs, but for a tight one on pairs and looser ones on triples. The bases are jun-cc-pV(n+d)Z for H, B to F and Al to Cl, cc-pwCVnZ for the d block, and aug-cc-pwCVnZ less its highest diffuse shell for the heavier p block, with core potentials from Cu on. The d block's outer cores and the heavier p block's d shells are correlated, and other cores are frozen. On 14 small reactions of ours, the local approximation was 0.014 eV (0.6% of their mean size) from canonical CCSD(T) on average, and at most 0.04 eV (3%), and bound every complex a little too weakly.", "charges_and_bond_orders": "Charges, Wiberg's bond orders (both in intrinsic atomic orbitals) and frontier levels are ωB97M-V's in SMD. Atoms are numbered by their lines in that point's own structure, and angles are in degrees.", "free_energies": "A free energy adds to each method's energy the zero-point and thermal terms of a rigid rotor and harmonic oscillator, with Grimme's free-rotor entropy for soft modes, at 1 mol/L. Each state is the lowest arrangement that was found for it, with no symmetry number or entropy of conformers, so values are for one bond. Changes of conformer and of hydrogen bonds, the moves of protons away from an intermediate's centre or within the reactants' and products' complexes, and a metal's uptake of water are all taken to be fast.", "barriers_and_rates": "The barrier is the largest rise in free energy along the path, from the separate reactants, their complex, or any intermediate that is reached before that rise's top. B3LYP-D4, with estimated thermal terms, judges which minima off the path are so reached. But where such a minimum seemed deep enough to raise the barrier, and its way in lay within about 30 kJ/mol of that top, ωB97M-V at 25 °C settles it for all methods. Every method's barrier is along the path that is lowest by ωB97M-V, which needn't be its own lowest. Rates are Eyring's, with no tunnelling or recrossing. The continuum is that of pure water at 25 °C at every temperature, which is a rough stand-in for a hot or concentrated bath, and its own entropy is counted in the energy. Bringing molecules together costs a gas's entropy here, so a barrier from the separate reactants probably grows too fast with temperature, by roughly 15 kJ/mol in 100 K, and these rates give no reliable activation energy."}, "known_errors": "These calculations missed their check against measurements, in every method. On 31 measured rates of molecules in water, ωB97M-V's barriers are 13 kJ/mol (17%) off on average, which is over a hundredfold in rate. It orders 49 of 53 clearly different pairs of molecules' rates rightly, but its differences are about as far off as the measured ones are large. Against 19 etch rates of Si, Ge and their compounds, each taken as one site's barrier, it's 27 kJ/mol (30%) off, and orders only 16 of 21 clear pairs rightly, so it doesn't predict selectivities. Its 22 activation energies are 30 kJ/mol (51%) too low on average. No molecule tested an oxidation, fluoride's attack on Si, or any bond of Si or Ge but Si–O, and nothing tested HfO₂, ZrO₂, a low-k film or any III–V compound but AlN. For bonds of Ge, ωB97M-V rightly makes SiGe slower than Si in TMAH, but with a barrier 40 kJ/mol (46%) too high. That of Ge in H₂O₂ is 57 (83%) too high, which wrongly makes it slower than Si there, though it really etches far faster. In our oxidations by peroxides, ωB97M-V is on average 14 kJ/mol (about 12% of the barrier) above CCSD(T) at 100 highest saddles whose O–O is over 1.7 Å, by up to 49, but on average level with it at 292 shorter ones. So a barrier with a long O–O is probably too high, and its choice between two mechanisms with unlike O–O lengths is unreliable. The products' complex is the lowest oxidised form that was found, which may lie further steps beyond the last saddle. In our own tests, three new searches in place of the one, with an earlier and less thorough way of following them up, moved 102 barriers by 4 kJ/mol (6%) on average, 13 of them by over 10, and by at most 26. Converging and vibrating the structures again in a triple-zeta basis on every atom moved 21 smaller cases' barriers by 1.2 kJ/mol (1.4%) on average, and by at most 4. The forces leave out the grid's response. Adding it, on a finer grid, moved 34 structures' free energies by 0.3 kJ/mol on average (0.4% of a typical barrier), and by at most 3.", "separate_reactants": {"about": "The zero of every level is the cluster alone at 1 mol/L, and the etchant together with its waters at 1 mol/L, each in the continuum. That leaves out the coming together of Cl⁻, H₃O⁺ and H₂O₂ from a dilute bath, whose free energy is +42 kJ/mol by ωB97M-V at 1 mol/L, from three waters round each.", "cluster": {"centre": "Ge2", "centre's_charge": 0.67, "centre's_neighbours": [{"atoms": "Ge2–Si3", "group": "SiH₃, which leaves", "length_ang": 2.39, "bond_order": 0.98, "charge": 0.43}, {"atoms": "Ge2–O1", "group": "OH", "length_ang": 1.836, "bond_order": 0.74, "charge": -0.9, "hydrogen_bonds_accepted": 0, "angle_from_the_leaving_atom": 104}, {"atoms": "Ge2–H5", "group": "H", "length_ang": 1.544, "bond_order": 0.93, "charge": -0.11, "angle_from_the_leaving_atom": 114}, {"atoms": "Ge2–H6", "group": "H", "length_ang": 1.544, "bond_order": 0.93, "charge": -0.11, "angle_from_the_leaving_atom": 114}], "highest_filled_eV": -10.157, "lowest_empty_eV": 1.017}, "etchant_with_its_waters": {"molecules": "H₂O₂ + Cl⁻ + H₃O⁺ + 2 H₂O", "highest_filled_eV": -9.955}}, "mechanism": "oxidation in several steps", "lowest_path_found": [{"point": "the reactants' complex", "molecules": "GeSiH₇O⁺ + H₂O₂ + Cl⁻ + 3 H₂O", "free_energy_at_25_C_kJ_per_mol": {"ωB97M-V": 7.0, "PBE0-D3(BJ)": 8.3, "r²SCAN-D4": 9.0, "LC-ωPBE-D3(BJ)": 9.1, "ωB97M-V in C-PCM": 4.4}, "energy_without_thermal_terms_by_ωB97M-V_kJ_per_mol": -46.7, "centre": "Ge2", "centre's_charge": 0.65, "centre's_neighbours": [{"atoms": "Ge2–Si3", "group": "SiH₃, which leaves", "length_ang": 2.397, "bond_order": 0.97, "charge": 0.45}, {"atoms": "Ge2–O1", "group": "OH₂", "length_ang": 1.909, "bond_order": 0.59, "charge": -0.69, "hydrogen_bonds_accepted": 0, "angle_from_the_leaving_atom": 109}, {"atoms": "Ge2–H11", "group": "H", "length_ang": 1.533, "bond_order": 0.96, "charge": -0.07, "angle_from_the_leaving_atom": 117}, {"atoms": "Ge2–H12", "group": "H", "length_ang": 1.537, "bond_order": 0.95, "charge": -0.08, "angle_from_the_leaving_atom": 116}]}, {"point": "saddle 1", "what": "Between the two ends of its descents, Si3–O5 forms and H22 moves from O5 to O8.", "unstable_mode_per_cm": "535i", "that_mode_mostly_changes": ["O5–H22", "O8–H22"], "free_energy_at_25_C_kJ_per_mol": {"ωB97M-V": 58.0, "PBE0-D3(BJ)": 58.7, "r²SCAN-D4": 54.9, "LC-ωPBE-D3(BJ)": 66.8, "ωB97M-V in C-PCM": 49.7}, "energy_without_thermal_terms_by_ωB97M-V_kJ_per_mol": 9.2, "note": "By ωB97M-V, with the thermal terms, it lies under a neighbouring minimum, and so is no barrier from that side.", "centre": "Ge2", "centre's_charge": 0.47, "centre's_neighbours": [{"atoms": "Ge2–Si3", "group": "SiH₃(O), which leaves", "length_ang": 2.54, "bond_order": 0.73, "charge": 0.67}, {"atoms": "Ge2–O1", "group": "OH₂", "length_ang": 2.015, "bond_order": 0.5, "charge": -0.67, "hydrogen_bonds_accepted": 0, "angle_from_the_leaving_atom": 103}, {"atoms": "Ge2–H11", "group": "H", "length_ang": 1.559, "bond_order": 0.95, "charge": -0.11, "angle_from_the_leaving_atom": 124}, {"atoms": "Ge2–H12", "group": "H", "length_ang": 1.559, "bond_order": 0.95, "charge": -0.11, "angle_from_the_leaving_atom": 126}], "other_changing_bonds": [{"atoms": "Si3–O5", "length_ang": 1.964, "bond_order": 0.33}, {"atoms": "O5–H22", "length_ang": 1.224, "bond_order": 0.41}, {"atoms": "O8–H22", "length_ang": 1.197, "bond_order": 0.43}], "other_imaginary_modes_counted_as_real_per_cm": ["34i"]}, {"point": "intermediate 1", "what": "an intermediate with the bond whole", "molecules": "GeSiH₈O₃ + Cl⁻ + H₃O⁺ + 2 H₂O", "free_energy_at_25_C_kJ_per_mol": {"ωB97M-V": 60.5, "PBE0-D3(BJ)": 63.6, "r²SCAN-D4": 60.2, "LC-ωPBE-D3(BJ)": 75.9, "ωB97M-V in C-PCM": 53.0}, "energy_without_thermal_terms_by_ωB97M-V_kJ_per_mol": 7.0, "centre": "Ge2", "centre's_charge": 0.36, "centre's_neighbours": [{"atoms": "Ge2–Si3", "group": "SiH₃(O), which leaves", "length_ang": 2.682, "bond_order": 0.58, "charge": 0.76}, {"atoms": "Ge2–O1", "group": "OH₂", "length_ang": 2.051, "bond_order": 0.48, "charge": -0.67, "hydrogen_bonds_accepted": 0, "angle_from_the_leaving_atom": 102}, {"atoms": "Ge2–H11", "group": "H", "length_ang": 1.574, "bond_order": 0.95, "charge": -0.12, "angle_from_the_leaving_atom": 126}, {"atoms": "Ge2–H12", "group": "H", "length_ang": 1.574, "bond_order": 0.95, "charge": -0.12, "angle_from_the_leaving_atom": 130}]}, {"point": "held point 1", "what": "No clearly lower saddle was found for this part, in which Ge2–Si3 breaks. So B3LYP-D4 held that bond at a series of lengths, and relaxed each structure from its neighbour, starting from an arrangement that the learned potential had searched for. This is that scan's highest point.", "scan's_lengths_ang": [2.75, 2.91, 3.07, 3.23, 3.39, 3.55, 3.71, 3.87, 4.03], "scan's_B3LYP-D4_energies_above_a_minimum_with_the_bond_whole_kJ_per_mol": [-5.1, -4.2, -3.0, -1.7, -0.3, 1.5, 3.6, 5.6, 7.6], "free_energy_at_25_C_kJ_per_mol": {"ωB97M-V": 61.6, "PBE0-D3(BJ)": 77.9, "r²SCAN-D4": 74.3, "LC-ωPBE-D3(BJ)": 90.8, "ωB97M-V in C-PCM": 57.8}, "energy_without_thermal_terms_by_ωB97M-V_kJ_per_mol": 12.8, "centre": "Ge2", "centre's_charge": 0.07, "centre's_neighbours": [{"atoms": "Ge2–Si3", "group": "SiH₃(O), which leaves", "length_ang": 4.026, "bond_order": 0.05, "charge": 0.98}, {"atoms": "Ge2–O1", "group": "OH₂", "length_ang": 2.116, "bond_order": 0.45, "charge": -0.68, "hydrogen_bonds_accepted": 0, "angle_from_the_leaving_atom": 81}, {"atoms": "Ge2–H11", "group": "H", "length_ang": 1.606, "bond_order": 0.96, "charge": -0.15, "angle_from_the_leaving_atom": 146}, {"atoms": "Ge2–H12", "group": "H", "length_ang": 1.604, "bond_order": 0.96, "charge": -0.15, "angle_from_the_leaving_atom": 119}]}, {"point": "intermediate 2", "what": "an intermediate with the bond broken and nothing in its place", "molecules": "SiH₄O₂ + GeH₄O + Cl⁻ + H₃O⁺ + 2 H₂O", "free_energy_at_25_C_kJ_per_mol": {"ωB97M-V": 51.4, "PBE0-D3(BJ)": 59.4, "r²SCAN-D4": 52.6, "LC-ωPBE-D3(BJ)": 76.7, "ωB97M-V in C-PCM": 46.6}, "energy_without_thermal_terms_by_ωB97M-V_kJ_per_mol": -1.4, "centre": "Ge2", "centre's_charge": 0.11, "centre's_neighbours": [{"atoms": "Ge2–Si3", "group": "SiH₃(O), which leaves", "length_ang": 4.926, "bond_order": 0, "charge": 1.02}, {"atoms": "Ge2–O1", "group": "OH₂", "length_ang": 2.099, "bond_order": 0.46, "charge": -0.67, "hydrogen_bonds_accepted": 0, "angle_from_the_leaving_atom": 56}, {"atoms": "Ge2–H11", "group": "H", "length_ang": 1.59, "bond_order": 0.96, "charge": -0.13, "angle_from_the_leaving_atom": 145}, {"atoms": "Ge2–H12", "group": "H", "length_ang": 1.591, "bond_order": 0.96, "charge": -0.14, "angle_from_the_leaving_atom": 78}]}, {"point": "saddle 2", "what": "Between the two ends of its descents, Ge2–O4 forms, O4–O5 breaks and H20 moves from O8 to O5.", "unstable_mode_per_cm": "321i", "that_mode_mostly_changes": ["O4–O5", "Ge2–O4"], "free_energy_at_25_C_kJ_per_mol": {"ωB97M-V": 87.2, "PBE0-D3(BJ)": 87.5, "r²SCAN-D4": 64.5, "LC-ωPBE-D3(BJ)": 123.2, "ωB97M-V in C-PCM": 81.4}, "energy_without_thermal_terms_by_ωB97M-V_kJ_per_mol": 40.5, "centre": "Ge2", "centre's_charge": 0.29, "centre's_neighbours": [{"atoms": "Ge2–Si3", "group": "SiH₃(O), which leaves", "length_ang": 3.043, "bond_order": 0.21, "charge": 0.92}, {"atoms": "Ge2–O1", "group": "OH₂", "length_ang": 2.073, "bond_order": 0.45, "charge": -0.66, "hydrogen_bonds_accepted": 0, "angle_from_the_leaving_atom": 111}, {"atoms": "Ge2–O4", "group": "O(O)(Si)", "length_ang": 2.542, "bond_order": 0.17, "charge": -0.56, "hydrogen_bonds_accepted": 0, "angle_from_the_leaving_atom": 34}, {"atoms": "Ge2–H11", "group": "H", "length_ang": 1.594, "bond_order": 0.92, "charge": -0.16, "angle_from_the_leaving_atom": 114}, {"atoms": "Ge2–H12", "group": "H", "length_ang": 1.59, "bond_order": 0.93, "charge": -0.14, "angle_from_the_leaving_atom": 142}], "other_changing_bonds": [{"atoms": "O4–O5", "length_ang": 1.574, "bond_order": 0.87}, {"atoms": "O5–H20", "length_ang": 1.554, "bond_order": 0.17}, {"atoms": "O8–H20", "length_ang": 1.025, "bond_order": 0.66}], "other_imaginary_modes_counted_as_real_per_cm": ["16i"]}, {"point": "the products' complex", "molecules": "GeSiH₆O₂ + Cl⁻ + H₃O⁺ + 3 H₂O", "free_energy_at_25_C_kJ_per_mol": {"ωB97M-V": -446.2, "PBE0-D3(BJ)": -431.4, "r²SCAN-D4": -442.2, "LC-ωPBE-D3(BJ)": -441.1, "ωB97M-V in C-PCM": -445.7}, "energy_without_thermal_terms_by_ωB97M-V_kJ_per_mol": -507.6, "centre": "Ge2", "centre's_charge": 1.19, "centre's_neighbours": [{"atoms": "Ge2–Si3", "group": "SiH₃(O), which leaves", "length_ang": 3.19, "bond_order": 0, "charge": 1.02}, {"atoms": "Ge2–O1", "group": "OH", "length_ang": 1.809, "bond_order": 0.74, "charge": -0.82, "hydrogen_bonds_accepted": 1}, {"atoms": "Ge2–O4", "group": "O(Si)", "length_ang": 1.813, "bond_order": 0.69, "charge": -0.97, "hydrogen_bonds_accepted": 1}, {"atoms": "Ge2–H11", "group": "H", "length_ang": 1.526, "bond_order": 0.92, "charge": -0.08}, {"atoms": "Ge2–H12", "group": "H", "length_ang": 1.525, "bond_order": 0.92, "charge": -0.09}]}], "barrier": {"at_25_C_kJ_per_mol": {"ωB97M-V": 87.2, "PBE0-D3(BJ)": 87.5, "r²SCAN-D4": 74.3, "LC-ωPBE-D3(BJ)": 123.2, "ωB97M-V in C-PCM": 81.4}, "range_over_the_methods_kJ_per_mol": 48.9, "that_range_as_percent_of_ωB97M-V's_barrier": 56, "by_ωB97M-V_it_runs": "from the separate reactants to saddle 2", "its_parts_by_ωB97M-V_kJ_per_mol": {"energy_in_a_vacuum": 4.8, "the_continuum": 35.7, "zero_point_energy": -1.0, "thermal_enthalpy": 1.5, "minus_T_times_entropy": 46.2}, "the_same_rise_by_the_structures'_B3LYP-D4_kJ_per_mol": 71.3}, "rates": [{"celsius": 25, "barrier_by_ωB97M-V_kJ_per_mol": 87.2, "log10_of_the_rate_per_second_with_1_mol_per_L_of_etchant_with_its_parts_together": {"ωB97M-V": -2.5, "PBE0-D3(BJ)": -2.5, "r²SCAN-D4": -0.2, "LC-ωPBE-D3(BJ)": -8.8, "ωB97M-V in C-PCM": -1.5}}, {"celsius": 80, "barrier_by_ωB97M-V_kJ_per_mol": 96.3, "log10_of_the_rate_per_second_with_1_mol_per_L_of_etchant_with_its_parts_together": {"ωB97M-V": -1.4, "PBE0-D3(BJ)": -1.4, "r²SCAN-D4": 0.5, "LC-ωPBE-D3(BJ)": -6.7, "ωB97M-V in C-PCM": -0.5}}], "net_reaction": {"about": "That bond's reaction with the neutral reagent, between separate molecules in the continuum with no explicit water, each at 1 mol/L but for water, which is pure. The path's own products may differ from these, as by taking up water. Against eight measured equilibria, ωB97M-V's net reactions are 28 kJ/mol (109%) too favourable for the four in which HF replaces a borate's OH, and 6 (47%) off on average for the rest.", "smiles": "OO + [OH][GeH2][SiH3] >> O + [OH][GeH2][O][SiH3]", "free_energy_at_25_C_kJ_per_mol": {"ωB97M-V": -450.9, "PBE0-D3(BJ)": -429.9, "r²SCAN-D4": -442.4, "LC-ωPBE-D3(BJ)": -444.5, "CCSD(T)": -459.1, "ωB97M-V in C-PCM": -449.1}, "energy_without_thermal_terms_by_ωB97M-V_kJ_per_mol": -467.2}, "other_saddles_or_held_points": {"about": "These are the structures' own B3LYP-D4 energies, with no thermal terms, above the reactants' complex. None is on the paths above.", "list": [{"between": ["the products' complex", "intermediate 2"], "is_a_saddle": true, "energy_kJ_per_mol": 73.2, "changing_bonds_ang": ["Ge–O 2.54", "O–O 1.64"]}, {"between": ["the products' complex", "a side reaction's product"], "is_a_saddle": true, "energy_kJ_per_mol": 101.9, "changing_bonds_ang": ["O–Ge 2.18", "Ge–Si 2.50", "Ge–O 3.15", "Ge–O 1.90", "Si–O 2.40", "O–O 1.68", "O–H 1.07", "O–H 1.41"]}, {"between": ["the products' complex", "an adduct"], "is_a_saddle": true, "energy_kJ_per_mol": 105.2, "changing_bonds_ang": ["Ge–Si 2.50", "Ge–O 3.16", "Ge–O 1.91", "Si–O 2.44", "O–O 1.69", "O–H 1.06", "O–H 1.44"]}]}, "starts_in_the_search": 19862, "series": ["Ge–SiH₃, with H or OH on the centre, in which what changes is the number of OH groups on the centre", "MH₂(OH)–M′H₃, in which what changes is the elements M and M′", "GeH₂(OH)–SiH₃ with each etchant"], "structures_ang": {"the separate cluster": ["O 0.934 -1.454 -1.025", "Ge 0.444 0.295 -0.756", "Si -0.856 0.219 1.249", "H 1.469 -1.551 -1.828", "H -0.347 0.748 -2.002", "H 1.740 1.126 -0.638", "H -2.026 -0.675 1.054", "H -1.332 1.587 1.578", "H -0.026 -0.295 2.367"], "the reactants' complex": ["O -0.939 0.618 1.119", "Ge -2.160 1.176 -0.239", "Si -2.510 -0.646 -1.756", "O 0.512 0.172 -1.856", "O 1.481 1.238 -1.819", "Cl 1.952 -2.237 -0.559", "O 1.381 1.683 0.874", "O 3.120 -0.224 1.536", "O -0.436 -1.867 1.392", "H -0.023 1.071 1.057", "H -1.428 2.406 -0.786", "H -3.367 1.579 0.624", "H -2.331 -0.148 -3.140", "H -3.902 -1.134 -1.586", "H -1.562 -1.743 -1.461", "H 1.009 -0.606 -1.483", "H 1.452 1.525 -0.870", "H -0.771 -0.396 1.219", "H 2.988 -0.600 2.420", "H 1.548 2.526 1.323", "H 2.812 -0.924 0.912", "H 2.062 1.030 1.208", "H -1.179 -2.429 1.120", "H 0.293 -2.070 0.752"], "saddle 1": ["O -1.094 1.421 -2.370", "Ge -1.462 2.588 -0.769", "Si -0.477 1.234 1.140", "O -0.419 -0.440 3.436", "O 0.478 0.147 2.468", "Cl 3.162 -0.646 -0.915", "O -0.438 -2.661 -0.086", "O 1.542 -1.755 1.414", "O 0.280 -0.745 -2.013", "H -0.511 0.596 -2.227", "H -0.804 3.874 -1.356", "H -2.979 2.782 -1.077", "H -0.887 2.198 2.184", "H 0.864 1.321 0.516", "H -1.386 0.102 0.853", "H 0.800 -2.200 0.899", "H 2.151 -1.394 0.704", "H 0.347 -1.186 -2.876", "H -0.288 -2.036 -0.834", "H -0.315 -3.545 -0.464", "H -0.756 1.888 -3.154", "H 1.039 -0.813 1.956", "H -0.070 -0.084 4.272", "H 1.221 -0.645 -1.701"], "intermediate 1": ["O -1.223 1.356 -2.333", "Ge -1.487 2.625 -0.744", "Si -0.449 1.195 1.274", "O -0.432 -0.411 3.459", "O 0.469 0.177 2.485", "Cl 3.191 -0.624 -0.895", "O -0.330 -2.651 -0.064", "O 1.612 -1.790 1.345", "O 0.286 -0.762 -2.002", "H -0.595 0.574 -2.195", "H -0.798 3.847 -1.458", "H -2.991 2.908 -1.112", "H -0.940 2.216 2.226", "H 0.836 1.385 0.562", "H -1.401 0.138 0.870", "H 0.833 -2.225 0.819", "H 2.217 -1.392 0.630", "H 0.358 -1.189 -2.872", "H -0.222 -2.037 -0.831", "H -0.213 -3.544 -0.425", "H -0.969 1.784 -3.168", "H 1.191 -0.992 1.856", "H -0.168 0.046 4.277", "H 1.225 -0.633 -1.702"], "held point 1": ["O -1.002 0.894 -2.434", "Ge -1.286 2.870 -1.734", "Si 0.132 1.204 1.646", "O 1.732 0.343 3.467", "O 0.501 -0.014 2.786", "Cl -2.736 -1.269 -1.130", "O 0.044 -2.209 -0.685", "O 0.656 -2.562 1.745", "O 1.404 -0.257 -1.785", "H -1.622 0.241 -2.004", "H -0.933 3.421 -3.201", "H -2.844 2.721 -2.080", "H -0.145 2.467 2.361", "H 1.279 1.352 0.727", "H -1.059 0.624 0.999", "H 0.271 -2.342 0.325", "H 0.029 -3.150 2.196", "H 1.967 -0.528 -2.530", "H -0.924 -1.908 -0.783", "H 0.625 -1.475 -1.068", "H -0.095 0.556 -2.229", "H 0.604 -1.700 2.219", "H 1.423 0.464 4.384", "H 1.979 0.255 -1.193"], "intermediate 2": ["O -0.155 -1.658 1.048", "Ge -2.028 -2.073 0.197", "Si 2.055 -1.137 -2.396", "O 0.952 0.812 -1.158", "O 1.299 -0.583 -0.977", "Cl -0.261 0.604 3.109", "O -1.660 0.914 -1.002", "O 1.761 1.832 1.062", "O -2.117 2.140 1.146", "H -0.212 -0.940 1.739", "H -2.591 -2.501 1.621", "H -1.540 -3.531 -0.211", "H 2.287 -2.560 -2.074", "H 3.312 -0.388 -2.605", "H 1.137 -0.959 -3.540", "H -1.853 1.461 -0.124", "H 2.665 1.569 1.298", "H -1.830 3.067 1.123", "H -1.951 -0.036 -0.795", "H -0.651 0.877 -1.101", "H 0.425 -1.285 0.336", "H 1.185 1.448 1.769", "H -1.543 1.701 1.827", "H 1.314 1.226 -0.293"], "saddle 2": ["O -1.216 2.059 -0.264", "Ge 0.463 1.937 -1.474", "Si 0.792 -0.878 -2.580", "O -0.093 -0.522 -1.155", "O -0.665 -1.848 -0.528", "Cl -3.155 -0.238 0.306", "O -1.369 -0.292 2.884", "O 0.550 -1.522 1.716", "O 2.432 0.184 1.292", "H -1.811 1.258 -0.175", "H 1.414 2.271 -0.240", "H 0.221 3.438 -1.939", "H 0.155 -0.396 -3.827", "H 0.765 -2.364 -2.619", "H 2.219 -0.484 -2.525", "H -2.035 -0.260 2.153", "H -1.556 -1.473 -0.290", "H 2.094 0.928 0.755", "H -0.182 -1.037 2.255", "H 0.108 -1.733 0.815", "H -1.794 2.818 -0.452", "H 1.303 -0.850 1.537", "H -1.791 -0.800 3.595", "H 3.153 -0.196 0.762"], "the products' complex": ["O 0.878 -0.501 1.505", "Ge 1.966 0.907 1.181", "Si 1.859 1.730 -1.899", "O 1.313 1.645 -0.341", "O -2.122 -2.683 1.280", "Cl -1.951 0.132 2.624", "O -1.522 1.580 -0.187", "O -1.428 -0.528 -1.872", "O -0.170 -2.045 -0.267", "H 0.029 -0.244 1.951", "H 3.344 0.324 0.881", "H 1.787 1.948 2.282", "H 0.690 1.617 -2.803", "H 2.534 3.030 -2.134", "H 2.816 0.628 -2.171", "H -2.153 -1.836 1.794", "H -0.933 -2.406 0.318", "H -1.927 -3.373 1.934", "H -0.552 1.728 -0.182", "H -1.709 1.170 0.688", "H -0.932 -0.249 -2.658", "H -1.526 0.291 -1.312", "H -0.631 -1.442 -0.974", "H 0.341 -1.422 0.364"]}, "run_times": ["search by a learned potential (OrbMol-v2) plus a model of solvation, 4 runs (24 atoms): 269 to 820 s each on 32 vCPUs (AMD EPYC).", "convergence of saddles, with the descents to their ends, by B3LYP-D4 in C-PCM water, in PySCF, 8 runs (24 atoms): 577 to 2,951 s each on 8 vCPUs (AMD EPYC, Intel Xeon).", "relaxation of the lowest candidates by B3LYP-D4 in C-PCM water, in PySCF, 5 runs (24 atoms): 287 to 456 s each on 8 vCPUs (AMD EPYC, Intel Xeon).", "vibrations by B3LYP-D4 in C-PCM water, in PySCF, 8 runs (24 atoms): 502 to 1,133 s each on 16 vCPUs (AMD EPYC, Intel Xeon).", "def2-TZVPD single points in PySCF, in four functionals in SMD water, and in ωB97M-V also in C-PCM and a vacuum, 18 runs (3 to 24 atoms): 18 to 1,109 s each on 4 vCPUs (AMD EPYC, Intel Xeon).", "search by a learned potential (OrbMol-v2) plus a model of solvation, 4 runs (15 to 24 atoms): 177 to 1,051 s each on 16 vCPUs (AMD EPYC, Intel Xeon).", "relaxed scan of a bond by B3LYP-D4 in C-PCM water, in PySCF (24 atoms): 532 s on 8 vCPUs (Intel Xeon).", "search by a learned potential (OrbMol-v2) plus a model of solvation, 4 runs (3 to 10 atoms): 10 to 192 s each on 4 vCPUs (AMD EPYC).", "relaxation of the lowest candidates by B3LYP-D4 in C-PCM water, in PySCF, 6 runs (3 to 15 atoms): 17 to 277 s each on 4 vCPUs (AMD EPYC, Intel Xeon).", "vibrations by B3LYP-D4 in C-PCM water, in PySCF, 6 runs (3 to 15 atoms): 7 to 371 s each on 4 vCPUs (AMD EPYC, Intel Xeon)."]}